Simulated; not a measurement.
{"formula": "Rb3NaRu2O8", "space_group": "P-3m1", "property": "dielectric response", "method": {"name": "r²SCAN finite displacements for the vibrations and the Born charges, by forces and Berry phases, and HSE06 perturbation theory for the electronic permittivity, at 0 K, in its magnetic order and averaged over that order's domains", "program": "dft", "known_error": "In our tests of this method on magnetic insulators in which HSE06 gave a value, most of them with a U, the electronic permittivity was typically 5% from the measured one (12 crystals, whose mean errors reached 10%), and the static one typically 7% (15, many measured at room temperature, whose mean errors reached 21%), but no tested crystal had a moment on a 4d or 5d metal."}, "notes": ["Perturbation theory here doesn't take r²SCAN with spin, so the electronic permittivity is HSE06's, on the same structure.", "The indices and the reflectance, at normal incidence, hold well below the gap and above the vibrations, and the polarisability is by Clausius and Mossotti's relation. A single permittivity is a mean over directions, and the single index and the reflectance follow from the mean electronic permittivity. The principal indices are listed lowest first, and the birefringence is their spread.", "Tensors have x along a and y in the plane of a and b, and a Born tensor is that of the atom at its site's listed position, with a row for each direction of the field. An element's sites are numbered in the structure's order.", "The listed frequencies are harmonic, at Γ and transverse, with each degenerate set given once. Stability away from Γ wasn't calculated.", "The remaining notes are on the crystal's structure and ground state.", "r²SCAN can choose the wrong magnetic order, or give one to a crystal that really has none."], "caution": "Some of these results are doubtful; see the notes after them.", "values": {"static_permittivity": null, "electronic_permittivity": 2.85, "ionic_permittivity": null, "refractive_index": 1.69, "principal_refractive_indices": [1.677, 1.677, 1.709], "birefringence": 0.032, "reflectance_below_the_gap": 0.065, "electronic_polarisability_Å3_per_formula_unit": 22.8, "static_permittivity_tensor": null, "electronic_permittivity_tensor": [[2.81, 0, 0], [0, 2.81, 0], [0, 0, 2.92]], "born_charges_e": [{"site": "Rb1", "mean": 1.24, "tensor": [[1.35, 0, 0], [0, 1.35, 0], [0, 0, 1.01]]}, {"site": "Rb2", "mean": 1.25, "tensor": [[1.14, 0, 0], [0, 1.14, 0], [0, 0, 1.47]]}, {"site": "Na", "mean": 1.51, "tensor": [[1.53, 0, 0], [0, 1.53, 0], [0, 0, 1.47]]}, {"site": "Ru", "mean": 3.11, "tensor": [[2.95, 0, 0], [0, 2.95, 0], [0, 0, 3.42]]}, {"site": "O1", "mean": -1.36, "tensor": [[-0.71, 0, 0], [0, -0.71, 0], [0, 0, -2.64]]}, {"site": "O2", "mean": -1.46, "tensor": [[-1.89, 0.5, -0.51], [0.5, -1.31, 0.3], [-0.37, 0.21, -1.16]]}], "infrared_active_frequencies_cm-1": [28, 82, 86, 101, 123, 177, 186, 223, 256, 259, 771, 813, 865], "permittivity_that_each_adds": null, "other_optical_frequencies_cm-1": [54, 77, 94, 101, 111, 120, 129, 237, 267, 287, 761, 828, 862], "highest_polar_longitudinal_frequency_cm-1": 890}, "structure": {"cell": {"a": 6.053, "c": 7.913}, "sites": [["Rb", "1a", 0, 0, 0], ["Rb", "2d", "1/3", "2/3", 0.3469], ["Na", "1b", 0, 0, 0.5], ["Ru", "2d", "1/3", "2/3", 0.7821], ["O", "2d", "1/3", "2/3", 1.0025], ["O", "6i", 0.1771, 0.8229, 0.6935]], "relaxed_in": "r²SCAN", "starting_structure": "a calculated one from the Materials Project"}, "ground_state": {"method": "r²SCAN", "program": "dft", "energy_above_hull_meV_per_atom": 1, "magnetic_order": "antiferromagnetic"}, "notes_on_the_results": {"notes": ["The static permittivity is too unsure to count as a result. It rests on a polar vibration so soft, at 28 cm⁻¹, that a small error in the forces would change it by more than a fifth. As calculated, the static permittivity would be 16.4 in the plane of a and b and 6.51 along c, with a mean of 13.1. The polar vibrations' mean frequency, weighted by what each adds and taken over inverse squares, is only roughly 35 cm⁻¹.", "The lowest optical vibration's kinetic energy is 50% O and 47% Rb, and the highest one's 97% O.", "Where the gap without exact exchange is narrow or closed, as it is here, HSE06's electronic permittivity can be far off.", "The structure's symmetry forbids piezoelectricity.", "For comparison, the crystal was relaxed again and calculated wholly in PBEsol, with a U of 3.5 eV on Ru. Its volume there is 0.9% smaller. Its gap on the k-mesh is then 1.17 eV. That gives a mean electronic permittivity of 3.28 and no firm static one, with the lowest vibration at 12 cm⁻¹. That relaxation, and any run in PBEsol with phonons or Berry phases, count in this record's times, but not in its values.", "The remaining notes are on the crystal's structure and ground state.", "Without a U, the gap in r²SCAN of a compound with moments on an open d shell can be several times too narrow.", "The ground state leaves out spin–orbit coupling, which is strong on Ru, and can change or remove the moments, and with them the order and any gap."]}, "run_times": {"this_property": ["r²SCAN finite-difference Γ-point phonons with their ground state, 2 runs (28 atoms, spin-polarised): 23 min (48 k-points) and 44 min (180 k-points) on 16 vCPUs (Intel Xeon).", "r²SCAN single point with Berry-phase polarisation, 27 runs (28 atoms, 120 k-points, spin-polarised): 33 s to 4.1 min each on 16 vCPUs (Intel Xeon), summing to 53 min.", "HSE06 single point (28 atoms, 18 k-points, spin-polarised): 63 s on 16 vCPUs (Intel Xeon).", "HSE06 DFPT permittivity and Born charges with their ground state (28 atoms, 18 k-points, further k-points of its own for the field's response, spin-polarised): 18 min on 32 vCPUs (Intel Xeon).", "PBEsol+U single point, 2 runs (28 atoms, 18 k-points, spin-polarised): 16 to 19 s each on 4 vCPUs (AMD EPYC).", "PBEsol+U single point (28 atoms, 72 k-points, spin-polarised): 15 s on 16 vCPUs (AMD EPYC).", "PBEsol+U search for the lowest filling of the orbitals (28 atoms, 8 k-points, spin-polarised, light settings): 17 s on 4 vCPUs (AMD EPYC).", "PBEsol+U relaxation (28 atoms, 18 k-points, spin-polarised, 5 steps): 13 s on 16 vCPUs (AMD EPYC).", "PBEsol+U single point with band energies, 2 runs (28 atoms, 72 k-points, spin-polarised): 28 s (bands at 27 k-points) and 43 s (bands at 73 k-points) on 16 vCPUs (AMD EPYC).", "PBEsol+U DFPT Γ-point phonons, permittivity and Born charges with their ground state (28 atoms, 48 k-points, further k-points of its own for the field's response, spin-polarised): 3.3 min on 16 vCPUs (Intel Xeon).", "Together these used 43 vCPU-hours."]}}